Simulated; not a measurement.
{"formula": "KMnBr2Cl", "space_group": "P4/mmm", "property": "relaxed structure and formation energy", "method": {"name": "r²SCAN+U+rVV10 (U = 1.7 eV on Mn)", "program": "dft", "known_error": "On oxides and halides with a U in our tests, it missed measured formation enthalpies by 0.03 eV per atom and volumes by 2% on average. Its competing phases and elements may have used any of our builds. Put on one zero, their energies agreed within 0.13 meV per atom in nine of ten, but about one magnetic run in fifty ended in another state."}, "notes": ["A learned potential took the relaxation's first steps, and DFT finished it. No distortion of lower symmetry was looked for, except any that an order of spins or orbitals brings, so the crystal may be unstable against one.", "The hull is built from a list of measured and predicted phases of these elements, in the same method. Most of those were relaxed by a learned potential and then loosely by DFT, which in a few left the potential's cell as it was.", "The energies of the metals with a U, and of O₂, F₂ and Cl₂, each have a shift that is fitted to measured formation enthalpies.", "The formation energy is relative to bcc K, Mn's fitted energy, solid Br₂ and Cl₂'s fitted energy.", "Our list of phases has no other structure of this formula, so none was compared.", "Its gap is called direct or indirect in the zone of the magnetic cell, which is twice as large as the crystal's primitive cell and folds its bands.", "In our tests on five chlorides and bromides, the gap in r²SCAN with a U was up to 1.5 eV too narrow.", "r²SCAN+U+rVV10 can choose the wrong magnetic order, or give one to a crystal that really has none."], "structure": {"cell": {"a": 5.346, "c": 4.949}, "sites": [["K", "1a", 0, 0, 0], ["Mn", "1d", 0.5, 0.5, 0.5], ["Br", "2e", 0, 0.5, 0.5], ["Cl", "1c", 0.5, 0.5, 0]], "relaxed_in": "r²SCAN+U+rVV10 (U = 1.7 eV on Mn)", "before_relaxation": {"source": "a calculated one from the Alexandria database", "space_group": "P4/mmm", "cell": {"a": 5.408, "c": 4.983}, "sites": [["K", "1a", 0, 0, 0], ["Mn", "1d", 0.5, 0.5, 0.5], ["Br", "2e", 0, 0.5, 0.5], ["Cl", "1c", 0.5, 0.5, 0]]}}, "values": {"formation_energy_eV_per_atom": -1.639, "energy_above_hull_meV_per_atom": 48, "band_gap_eV": 4.03, "gap_is_direct": false, "least_direct_gap_eV": 4.11, "density_g_per_cm3": 3.4, "volume_Å3_per_atom": 28.29, "magnetic_order": "antiferromagnetic", "kind_of_order_is_decided_in_this_method": true, "net_moment_μB_per_formula_unit": 0.0, "dimensions_of_bonding": 3, "is_polar": false, "nearest_neighbours_Å": {"Mn–Cl": 2.47, "Mn–Br": 2.67, "K–Br": 3.64}, "neighbours": {"K": "8 Br at 3.64 Å and 4 Cl at 3.78 Å [KBr₈Cl₄ cuboctahedron]", "Mn": "2 Cl at 2.47 Å and 4 Br at 2.67 Å [MnCl₂Br₄ octahedron]", "Br": "2 Mn at 2.67 Å (180° apart) and 4 K at 3.64 Å", "Cl": "2 Mn at 2.47 Å (180° apart) and 4 K at 3.78 Å"}, "lowest_mixture_of_other_formulas": [{"formula": "KMnBr3", "space_group": "Pnma", "share_of_atoms": 0.667, "formation_energy_eV_per_atom": -1.572, "structure_is_from": "the Materials Project"}, {"formula": "KMnCl3", "space_group": "Pnma", "share_of_atoms": 0.333, "formation_energy_eV_per_atom": -1.919, "structure_is_from": "the Materials Project"}], "energy_above_that_mixture_meV_per_atom": 48}, "notes_on_the_results": {"notes": ["Through its 4 Br and 2 Cl, Mn shares corners with 6 Mn (Mn–Cl/Br–Mn 180°). That count leaves out K.", "Occupations of the d shells' natural orbitals, out of 1 for each spin, with U = 1.7 eV on Mn: Mn, majority 1.00 × 3, 0.99 × 2 and minority 0.11, 0.10, 0.03 × 3."]}, "run_times": {"relaxation_and_ground_state": ["The learned potential PET-OMat, first guess at the structure, which DFT may not use (5 atoms): 8 s on 4 vCPUs (AMD EPYC).", "r²SCAN+U+rVV10 single point, 13 runs (spin-polarised): from 8 s (5 atoms, 90 k-points, light settings) to 16 s (10 atoms, 5×5×5 k-mesh) on 4 vCPUs (Intel Xeon), summing to 2.3 min.", "r²SCAN+U+rVV10 relaxation (5 atoms, 72 k-points, spin-polarised, 4 steps): 11 s on 4 vCPUs (Intel Xeon).", "r²SCAN+U+rVV10 single point with band energies, 2 runs (10 atoms, 5×5×5 k-mesh, spin-polarised): 10 s (bands at 18 k-points) and 18 s (bands at 38 k-points) on 16 vCPUs (Intel Xeon).", "Together these used 18 vCPU-minutes."]}}